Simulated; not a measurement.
{"formula": "Sc3PdIn3Ge2", "space_group": "P-62m", "property": "plasma frequency and Fermi velocity", "method": {"name": "r²SCAN", "program": "The DFT code and BoltzTraP2 26.3.1", "known_error": "In our tests on 28 metals, its plasma frequencies missed the measured ones by 13% in the median and were mostly too high, most of all in the magnets Fe and FeSn, at 1.7 and 2.6 times the measured."}, "notes": ["BoltzTraP2 interpolated the bands from 252 irreducible k-points. The sums over the Fermi surface are at 300 K, without spin–orbit coupling. The plasma frequency is Drude's, unscreened. All electrons are taken to have one mean free path λ, which isn't calculated. Correlations that make electrons heavier are left out."], "structure": {"cell": {"a": 7.109, "c": 4.112}, "sites": [["Sc", "3f", 0.411, 0, 0], ["Pd", "1a", 0, 0, 0], ["In", "3g", 0.7496, 0, 0.5], ["Ge", "2d", "1/3", "2/3", 0.5]], "relaxed_in": "r²SCAN", "starting_structure": "a calculated one from the Alexandria database"}, "values": {"plasma_frequency_eV": 2.98, "rms_fermi_velocity_1e5_m_per_s": 3.84, "resistivity_times_mean_free_path_1e-16_ohm_m2": 22.1, "lowest_plasma_frequency_eV": 2.45, "highest_plasma_frequency_eV": 3.22, "resistivity_times_mean_free_path_along_best_axis_1e-16_ohm_m2": 19.4, "resistivity_times_mean_free_path_along_worst_axis_1e-16_ohm_m2": 30.8}, "ground_state": {"method": "r²SCAN", "program": "dft", "energy_above_hull_meV_per_atom": 70, "magnetic_order": "none"}, "notes_on_the_results": {"notes": ["The plasma frequency is 3.22 eV in the ab plane and 2.45 along c, with a root mean square of 2.98. On their own k-mesh, these sums have 0.46 states per eV and atom at the Fermi level.", "The resistivity times λ is 19.4 × 10⁻¹⁶ Ω m² in the ab plane and 30.8 along c, with a harmonic mean of 22.1."]}, "run_times": {"this_property": ["r²SCAN single point with band energies (9 atoms, 360 k-points, bands at 48 k-points): 26 s on 4 vCPUs (Intel Xeon).", "r²SCAN single point with band energies, 4 runs (9 atoms, 360 k-points): from 8 s (bands at 252 k-points) to 20 s (bands at 320 k-points) on 16 vCPUs (AMD EPYC), summing to 59 s.", "BoltzTraP2, band interpolation and Boltzmann transport, 3 runs (9 atoms, 6 bands): from 2 s (48 irreducible k-points) to 4 s (252 irreducible k-points) on 4 vCPUs (Intel Xeon), summing to 9 s.", "Together these used 18 vCPU-minutes."]}}